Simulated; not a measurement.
{"formula": "SrHgCd2F8", "space_group": "Pmmm", "property": "band gap", "method": {"name": "HSE06, without phonons or spin–orbit coupling, but for the values that name the coupling", "program": "dft"}, "notes": ["The change that spin–orbit coupling makes to the gap is from HSE06 made self-consistent with it.", "Coordinates of k are in the reciprocal axes of the conventional cell."], "values": {"band_gap_eV": 4.51, "gap_type": "indirect", "valence_top_at": "zone-boundary point k = (0.5, 0, 0.5)", "conduction_bottom_at": "Γ", "least_direct_gap_eV": 4.56, "least_direct_gap_at": "Γ", "band_gap_with_spin_orbit_eV": 4.34, "gap_type_with_spin_orbit": "direct, or nearly so", "least_direct_gap_with_spin_orbit_eV": 4.34}, "structure": {"cell": {"a": 3.913, "b": 5.558, "c": 7.771}, "sites": [["Sr", "1a", 0, 0, 0], ["Hg", "1c", 0, 0, 0.5], ["Cd", "2t", 0.5, 0.5, 0.2546], ["F", "2o", 0.5, 0.2656, 0], ["F", "2p", 0.5, 0.2563, 0.5], ["F", "4u", 0, 0.2617, 0.2563]], "relaxed_in": "r²SCAN", "starting_structure": "a calculated one from the Alexandria database"}, "ground_state": {"method": "r²SCAN", "program": "dft", "energy_above_hull_meV_per_atom": 15, "band_gap_eV": 3.13, "band_gap_with_spin_orbit_eV": 2.94, "magnetic_order": "none"}, "notes_on_the_results": {"on_the_method": {"known_error": "In our tests on ten ionic halides to which it gave 4 to 6 eV, HSE06 was 1.1 to 2.6 eV narrower than the measured band gap."}}, "run_times": {"this_property": ["HSE06 single point with band energies, 2 runs (12 atoms, bands at 1 k-point): 7 s (45 k-points) and 9 s (32 k-points) on 16 vCPUs (AMD EPYC).", "HSE06+SOC single point with band energies (12 atoms, 45 k-points, bands at 1 k-point): 31 s on 16 vCPUs (AMD EPYC).", "Together these used 13 vCPU-minutes."]}}